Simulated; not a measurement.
{"formula": "LaPuO5", "space_group": "C2/c", "property": "magnetic ground state among collinear orders", "method": {"name": "r²SCAN+U (U = 1 eV on Pu)", "program": "dft", "known_error": "Our tests don't give its error for the magnetic order of a compound of Np or Pu, and it can choose the wrong order, or give one to a crystal that really has none."}, "notes": ["The moments are spins alone, and a site's is that within a sphere whose radius is about 0.4 of its atom's shortest bond.", "A label such as O2 counts that element's sites, in the structure's order.", "The values with spin–orbit coupling rest on a further run, with no atom moved and the spins started along c. All the others leave it out. A small change in an actinide's spin doesn't show that the coupling matters little.", "The moments on plutonium are the spins alone, without the orbital moment, which opposes the spin and is usually as large or larger. The real moments on plutonium, and their order, may be quite different, or they may vanish.", "With spin–orbit coupling a gap in r²SCAN+U is usually too narrow, so it needn't be nearer the real one than the gap without."], "caution": "Some of these results are doubtful; see the notes after them.", "structure": {"cell": {"a": 9.489, "b": 6.686, "c": 8.243, "beta": 115.77}, "sites": [["La", "4e", 0, 0.455, 0.25], ["Pu", "4a", 0, 0, 0], ["O", "4e", 0, 0.0939, 0.25], ["O", "8f", 0.0047, 0.294, 0.968], ["O", "8f", 0.2169, 0.0076, 0.6102]], "relaxed_in": "r²SCAN+U (U = 1 eV on Pu)", "starting_structure": "a calculated one from the Alexandria database"}, "values": {"magnetic_order": "antiferromagnetic", "kind_of_order_is_decided_in_this_method": true, "net_moment_μB_per_formula_unit": 0.0, "site_moments_μB": {"Pu": [1.09, -1.09], "O2": [0.07, -0.07], "O3": [0.06, -0.06]}, "with_spin_orbit": {"sizes_of_spin_moments_μB": {"Pu": 0.98}}, "without_it_on_the_same_k_points": {"sizes_of_spin_moments_μB": {"Pu": 1.09}}, "list_of_orders": [{"order": "the ground state's order (spins opposed in all of the Pu–Pu pairs at 4.12 Å, half at 5.80 Å and all at 6.69 Å)", "energy_meV_per_magnetic_atom": -3.7}, {"order": "spins opposed in half of the Pu–Pu pairs at 4.12 Å, half at 5.80 Å and all at 6.69 Å", "energy_meV_per_magnetic_atom": -2.7}, {"order": "spins opposed in all of the Pu–Pu pairs at 4.12 Å, half at 5.80 Å and none at 6.69 Å", "energy_meV_per_magnetic_atom": -2.7}, {"order": "spins opposed in none of the Pu–Pu pairs at 4.12 Å, half at 5.80 Å and all at 6.69 Å", "energy_meV_per_magnetic_atom": -1.8}, {"order": "parallel spins", "energy_meV_per_magnetic_atom": 0}]}, "ground_state": {"method": "r²SCAN+U", "program": "dft", "energy_above_hull_meV_per_atom": 98}, "notes_on_the_results": {"notes": ["By their coarse meshes of k-points, the list's energies can be several meV off.", "Spins are opposed in all of the Pu–Pu pairs at 4.12 Å and in half at 5.80 Å. The spins form alternating (1 1 −2) layers, 3.5 Å apart. The pairs that O bridges at over 140° are Pu–O–Pu at 4.12 Å (146°), all opposed.", "This is the lowest state found from ten collinear starts. The list's distances and energies, per Pu, are from rougher runs with fewer k-points, on the structure relaxed from parallel spins. With the full k-points, and relaxed only where that promised a gain, this state lies 3.7 meV per Pu below parallel spins. Relaxing this order promised next to no gain, so its structure is the one to which the parallel start relaxed. The list leaves out further states, from −1.3 up.", "The electrons with a U may settle in several states, and this is the lowest that a search found in this cell."]}}